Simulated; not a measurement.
{"formula": "CuGaSe2", "space_group": "I-42d", "property": "relaxed structure and ground state", "method": {"name": "vdW-DF2", "program": "VASP 6.6.1", "in_general": "The crystal is relaxed with density functional theory in VASP, a plane-wave PAW code, using vdW-DF2, a nonlocal van der Waals functional, with spin. DFT starts from a learned potential's guess (PET-MAD or PET-OMat) where that lies near the starting structure, and from the starting structure too where the guess goes far. A few collinear magnetic orders are tried wherever a moment survives, and the relaxation keeps the starting symmetry unless such an order lowers it. All this is at 0 K, for perfectly ordered crystals, without zero-point energy, spin–orbit coupling or a Hubbard U. VASP gives the energies, forces and stresses, and our own optimiser moves the atoms and the cell, with the stress corrected for the finite cutoff."}, "structure": {"cell": {"a": 5.869, "c": 11.643}, "sites": [["Cu", "4a", 0, 0, 0], ["Ga", "4b", 0, 0, 0.5], ["Se", "8d", 0.2456, 0.25, 0.125]], "relaxed_in": "vdW-DF2", "starting_structure": "a measured one from the Crystallography Open Database", "before_relaxation": {"space_group": "I-42d", "cell": {"a": 5.619, "c": 11.026}, "sites": [["Cu", "4a", 0, 0, 0], ["Ga", "4b", 0, 0, 0.5], ["Se", "8d", 0.2506, 0.25, 0.125]]}}, "values": {"volume_Å3_per_atom": 25.07, "density_g_per_cm3": 4.82, "formation_energy_eV_per_atom": -0.489, "band_gap_eV": 0.0, "magnetic_order": "none"}, "measured": ["Measured at 293 K: a = 5.619 Å and c = 11.026 Å (Souilah et al., Journal of Solid State Chemistry, 2010; COD 1563485). The relaxed volume is 15.2% larger. In the measured cell, the relaxed fractional coordinates put every atom within 0.03 Å of its measured place."], "notes_on_the_results": {"notes": ["Relaxed CuGaSe₂: space group I-42d, 8 atoms in the primitive cell, 25.07 Å³ per atom, 4.82 g/cm³", "Neighbours: Cu has 4 Se at 2.52 Å [CuSe₄ tetrahedron]. Ga has 4 Se at 2.55 Å [GaSe₄ tetrahedron]. Se has 2 Cu at 2.52 Å and 2 Ga at 2.55 Å.", "Formation energy: −0.489 eV per atom, from fcc Cu (space group Fm-3m), α-Ga (space group Cmce) and trigonal Se (space group P3_121).", "Magnetism: no moments. No lower state came from starting with parallel spins.", "Band gap (vdW-DF2): none, or under 0.05 eV, as the valence and conduction bands touch or nearly do. They are at most 0.01 eV apart, and the search goes no further. The density of states at the Fermi level, averaged over about 0.1 eV, is under 0.02 per eV per atom."]}, "run_times": {"this_calculation": ["VASP, vdW-DF2 single point, 4 runs (8 atoms): from 37 s (147 k-points, light settings) to 68 s (245 k-points) on 16 vCPUs, summing to 3.6 min.", "The learned potential PET-OMat, finite-difference Hessian to precondition DFT's relaxation (8 atoms): 7 s on 4 vCPUs (AMD EPYC).", "VASP, vdW-DF2 relaxation (8 atoms, 5×5×5 k-mesh, 4 steps): 2.0 min on 16 vCPUs (Intel Xeon).", "VASP, vdW-DF2 single point with band energies (8 atoms, 245 k-points, bands at 309 k-points): 3.9 min on 16 vCPUs (AMD EPYC).", "Together these used 2.5 vCPU-hours."]}}